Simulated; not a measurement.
{"formula": "YHfPt4Si2", "space_group": "Amm2", "property": "orbital make-up of the electronic states", "method": {"name": "r²SCAN, with Löwdin's projections of the states", "program": "our DFT code", "known_error": "In our tests on 61 crystals, our DFT code and VASP agreed within 0.05 eV on a centre and 1 point on a share nine times in ten, but another choice of orbitals often changes a share by 10 to 60% of itself, and typically moves a centre by 0.1 eV, or by 0.3 for an early metal's d and 0.7 for a metal's p."}, "notes": ["Our DFT code projects the states on free atoms' orbitals, made orthogonal by Löwdin's method, and our own script averages over energy, so counts and shares are approximate.", "A shell's centre is the mean energy of the middle 80% of its filled states, over all its element's atoms, and its marks are the means around their 10% and 90% points. Its count includes its share of the bonds, so a formally empty shell has one too.", "Energies are from the Fermi level, and states are counted down to −12 eV, or −17 for Y 4d, Hf 5d and Si 3p. A shell may have gaps between its marks, so its centre is a mean and needn't be a level. Weight in a distant band can pull a mark far out, and the centre too.", "Densities of states are of both spins, and are converged to about 5%, except beside narrow peaks and in dips. Those at the Fermi level are averaged over about 0.1 eV, so beside a steep edge they take in its tail.", "The rest of the states lies in shells that aren't named, such as most elements' outer s, or in no orbital, as between the atoms. Most metals' empty p shells aren't projected on, so their neighbours' counts and shares take in part of that weight.", "The d shell of Y is wide enough to take in part of the neighbours' states, so its weight in the filled states and at the Fermi level can be too high.", "These states are calculated without spin–orbit coupling, which would split Hf 5d and Pt 5d."], "structure": {"cell": {"a": 6.951, "b": 3.869, "c": 9.845}, "sites": [["Y", "2a", 0, 0, 0], ["Hf", "2b", 0.5, 0, 0.1109], ["Pt", "4c", 0.2065, 0, 0.697], ["Pt", "4c", 0.3025, 0, 0.4148], ["Si", "2a", 0, 0, 0.2846], ["Si", "2b", 0.5, 0, 0.8279]], "relaxed_in": "r²SCAN", "starting_structure": "a calculated one from the Open Quantum Materials Database"}, "values": {"filled_shells": {"Y 4d": {"electrons_per_atom": 2.3, "centre_eV": -3.32, "lower_mark_eV": -7.7, "upper_mark_eV": -0.7}, "Hf 5d": {"electrons_per_atom": 2.9, "centre_eV": -3.16, "lower_mark_eV": -7.1, "upper_mark_eV": -0.7}, "Pt 5d": {"electrons_per_atom": 8.9, "centre_eV": -4.18, "lower_mark_eV": -6.3, "upper_mark_eV": -2.0}, "Si 3p": {"electrons_per_atom": 2.9, "centre_eV": -4.75, "lower_mark_eV": -7.5, "upper_mark_eV": -0.9}}, "states_at_the_fermi_level_per_eV_per_atom": 0.28, "mean_states_per_eV_per_atom_in_ranges_from_the_fermi_level": {"−1.5 to 0 eV": 0.37, "−0.3 to 0 eV": 0.31, "0 to 0.3 eV": 0.3, "0 to 1.5 eV": 0.4}, "shares_at_the_fermi_level_percent": {"Pt 5d": 35, "Si 3p": 24, "Hf 5d": 17, "Y 4d": 11, "the rest": 12}, "states_at_the_fermi_level_per_eV_per_atom_of_its_element": {"Y 4d": 0.25, "Hf 5d": 0.38, "Pt 5d": 0.2, "Si 3p": 0.27}}, "ground_state": {"method": "r²SCAN", "program": "our DFT code", "energy_above_hull_meV_per_atom": 29, "magnetic_order": "none"}, "notes_on_the_results": {"notes": ["Within 1.5 eV of the Fermi level the density of states, per eV and atom and averaged over about 0.1 eV, is highest (0.59) at the lower end of that range. Within 1.5 eV of the Fermi level it is lowest (0.25) at −0.40 eV."]}, "run_times": {"this_property": ["Our DFT code, r²SCAN single point with density of states (8 atoms, 500 k-points, 3,240-point k-mesh for the density of states): 51 s on 16 vCPUs (AMD EPYC)."]}}